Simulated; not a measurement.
{"formula": "Mg2HgSe3", "space_group": "Cc", "property": "point defect", "of": {"defect": "Mg vacancy", "site": ["Mg", "4a", 0.0043, 0.2491, 0.5003]}, "method": {"name": "r²SCAN+rVV10 supercell at one k-point, searched from several starting structures in PBEsol, corrected for its size, and set against HSE06's band edges", "program": "VASP 6.6.1, with our DFT code for the band edges and the permittivity, and pydefect 0.10.1 for the correction", "known_error": "This sort of defect wasn't checked systematically, but donors' levels deeper than 0.1 eV were 0.4 eV from measured ones on average, and anion vacancies' 0.6 eV, and localised holes were up to 0.8 eV too deep; formation energies were 0.5 eV off for Schottky and Frenkel pairs, nearly all in halides, and a like calculation of neutral oxygen vacancies was 0.8 eV off."}, "notes": ["Charges from +4 to −2 were calculated, in a supercell of 48 atoms whose images lie 11.2 Å apart. There, at one mean-value k-point, away from Γ, VASP relaxed 46 defect structures with PBEsol, and then, with r²SCAN+rVV10, the best at each charge that the defect held. A relaxation stops, often at its first step in the second functional, once it is predicted to gain under 4 meV more in the first or 8 meV in the second, and that gain is counted. One that runs out of steps may have up to 50 meV left. The size correction (after Kumagai and Oba) uses a static permittivity of 9.6 to 10.8 by axis. Of two sites it is on the one that is lowest at a charge of −2, by 0.01 eV in PBEsol. Its other charges were started only there, and on another site its levels may differ.", "The remaining notes are on the crystal's structure and ground state.", "The gap in r²SCAN+rVV10 is typically 20 to 30% too narrow, by our tests."], "caution": "Some of these results are doubtful; see the notes after them.", "values": {"host_band_gap_eV": 2.2, "stable_charges": [2, -1, -2], "transition_levels": [{"charges": "+2/-1", "above_valence_band_eV": null, "below_conduction_band_eV": null}, {"charges": "-1/-2", "above_valence_band_eV": 1.26, "below_conduction_band_eV": 0.94, "kind": "hole localised at the defect"}], "formation_energy_with_fermi_level_at_valence_band_top_eV": {"+4": 1.04, "+3": 0.73, "+2": 0.73, "+1": 2.05, "0": 2.29, "-1": 2.82, "-2": 4.08}, "formation_energy_with_fermi_level_in_mid_gap_eV": 1.72, "growth_for_these_energies": {"favours_the_defect": "most", "chemical_potentials_from_elements_at_0_K_eV": {"Mg": -2.88}, "in_equilibrium_with": ["the phases into which the crystal would decompose, in its place", "solid MgSe from the Materials Project", "solid MgSe₂ from the Materials Project"]}, "opposite_growth": {"chemical_potentials_from_elements_at_0_K_eV": {"Mg": -2.44}, "in_equilibrium_with": ["the phases into which the crystal would decompose, in its place", "elemental Hg", "solid HgSe from the Materials Project", "solid MgSe from the Materials Project"], "adds_to_formation_energy_eV": 0.44}, "unpaired_electrons": {"+2": 0, "-1": 1, "-2": 0}, "capture_of_a_carrier": {"charge_before": -1, "captures": "electron", "zero_phonon_line_eV": 0.94, "relaxation_energy_eV": 0.55, "mean_phonon_energy_meV": 22, "huang_rhys_factor": 25.1, "classical_barrier_to_nonradiative_capture_eV": 0.07, "emission_peak_if_radiative_eV": null, "emission_width_at_300_K_eV": null}}, "structure": {"cell": {"a": 7.337, "b": 12.709, "c": 7.361, "beta": 109.6}, "sites": [["Mg", "4a", 0, 0.0821, 0], ["Mg", "4a", 0.0043, 0.2491, 0.5003], ["Hg", "4a", 0.0036, 0.4137, -0.0001], ["Se", "4a", 0.3707, 0.0876, 0.116], ["Se", "4a", 0.3745, 0.2571, 0.6309], ["Se", "4a", 0.3896, 0.4161, 0.1309]], "relaxed_in": "r²SCAN+rVV10", "starting_structure": "a calculated one from the Alexandria database"}, "ground_state": {"method": "r²SCAN+rVV10", "program": "our DFT code", "energy_above_hull_meV_per_atom": 33, "magnetic_order": "none"}, "notes_on_the_results": {"notes": ["Aligned by the mean electrostatic potential, HSE06's valence-band top lies 0.30 eV below r²SCAN+rVV10's, and its conduction-band bottom 0.18 eV above r²SCAN+rVV10's, whose gap is 1.72 eV with the supercell's settings. These values leave out spin–orbit coupling, which narrows the ground state's gap by 0.10 eV. Unless it is said below, a deep level stays put while those edges move, so its depth changes by that edge's shift.", "The level (+2/−1) isn't settled, since if the localised hole comes out too deep, it comes out too near the valence band. The crossing (+2/−2) doesn't depend on that, and lies 0.84 eV above the valence-band top. At the level (−1/−2) the hole is localised on a single Se (one with 1 Hg and 2 Mg neighbours). Its energy is taken from the orbital that it empties, in the distorted cell with that orbital filled, since r²SCAN would spread it out, and moves with the valence-band top from r²SCAN to HSE06.", "At a charge of −2, its 4 nearest Se (at first 2.56 Å away) move about 0.2 Å inwards. At a charge of +2, one Se atom nearby moves 3.2 Å, into the empty site, and then has 3 Se at 2.55 to 2.62 Å. At a charge of −1 the defect has the localised hole. 69% of its orbital is on one Se, with 7% on another Se nearby. The first Se's 2 bonds to Mg, of 2.51 Å, lengthen by 0.09 Å, and its bond to Hg, of 2.57 Å, lengthens by 0.13 Å. The Se moves 0.40 Å relative to those neighbours.", "At a charge of 0 it or the atoms near it can rearrange, but the best such structure that was found misses being stable by 0.16 eV where it comes nearest: one Se atom nearby moves 1.1 Å towards the site, and then has 1 Se at 2.41 Å and 2 Hg at 2.68 to 2.73 Å, while one other Se atom moves 0.6 Å towards the site.", "These energies put the crystal 33 meV per atom above its competing phases of other formulas, so it is taken as level with them, which narrows the chemical potentials' range or fixes them.", "At a charge of −1 the defect can capture an electron from the conduction-band bottom, which frees 0.94 eV. The atoms then move, by 7.3 amu^½ Å in mass-weighted distance, and give 0.55 eV to phonons, so the emission peaks at 0.39 eV. Of that relaxation, 0.16 eV is the correction for the cell's size, mostly for the ions' polarisation beyond it. The motion and its forces are only those within the cell. By the forces that set off that motion, the phonons' mean energy is 22 meV, and so the Huang–Rhys factor is 25. That makes the band 0.26 eV wide at half its height in the cold, and 0.41 eV at 300 K. The two states' parabolas cross 0.07 eV up, which is the classical barrier to capture without light. Any error in HSE06's gap passes into these energies. Stiff modes rule the phonons' mean energy, so the Huang–Rhys factor is a lower bound. By these energies so much of what the capture frees goes to phonons that it would hardly give light, so its peak and width are only for information. In our tests in GaN, this method's emission peaks were 0.15 to 0.9 eV too low.", "At a charge of +4 and 0 at least one starting structure didn't settle, or rearranged the whole cell, and is left out. At a charge of 0 or above, the vacancy's holes can bond the anions around it in many ways. So further starting structures brought those anions together, or moved one towards the empty site. The most promising new structures, if any, were also relaxed in r²SCAN+rVV10, and count where it finds them clearly lower. A still lower one isn't ruled out.", "These numbers aren't settled, and are only for information. Counted from the valence-band top, the runs put the level (+2/−1) at 0.70 eV.", "With the Fermi level less than 0.16 eV below the conduction-band bottom its energy is below zero, so it would form until it had pushed the Fermi level back.", "The size correction reaches 2.2 eV, so the energy at a charge of +4 is less sure. At a charge of +2 it has in effect become Se on Mg's site beside a vacancy of Se. No barrier to that change was calculated, so a plain vacancy may persist, with other levels. Only the nearest neighbours are listed, so longer bonds may be left out."]}, "run_times": {"this_property": ["Our DFT code, r²SCAN single point, 2 runs (12 atoms): 9 s (3×3×3 k-mesh) and 46 s (5×5×5 k-mesh) on 4 vCPUs.", "Our DFT code, r²SCAN single point with band energies, 2 runs (12 atoms, 3×3×3 k-mesh): 12 s (bands at 13 k-points) and 52 s (bands at 78 k-points) on 4 vCPUs.", "Our DFT code, HSE06 single point with band energies (12 atoms, 3×3×3 k-mesh, bands at 2 k-points): 83 s on 16 vCPUs (AMD EPYC).", "Our DFT code, r²SCAN single point with band energies (12 atoms, 4×4×4 k-mesh, bands at 4 k-points): 14 s on 4 vCPUs (AMD EPYC 9R45).", "Our DFT code, r²SCAN DFPT Γ-point phonons, permittivity and Born charges with their ground state (12 atoms, 60 k-points, further k-points of its own for the field's response): 4.9 min on 4 vCPUs (AMD EPYC 9R45).", "pydefect, finite-size charge corrections, 49 runs: 2 to 3 s each on 4 vCPUs (AMD EPYC), summing to 1.8 min.", "Its runs, timed or not, include those on the perfect crystal, and any on an element, but not those behind its hull of competing phases."]}}